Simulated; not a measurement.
{"material": "RhSb on diamond(110)", "family": "contacts to diamond", "design": {"semiconductor": "diamond", "face": "(110)", "contact": "RhSb", "termination": null}, "name": "RhSb on diamond(110)", "semiconductor": "diamond", "semiconductor_face": "(110)", "contact": "RhSb", "contact_structure": "relaxed from COD 9009911", "contact_space_group": "Pnma", "spin": "none, so any magnetic order is left out", "terminating_element": null, "segregated_element": null, "method": "Periodic cells of alternating semiconductor and contact, each with two interfaces and its own orientation of the contact, which takes the strain. The learned potential PET-MAD chose each cell's endings and arrangement. Our DFT code then relaxed all but the semiconductor's middle in r²SCAN (PAW, 480 eV). A barrier joins r²SCAN's Fermi level to the bulk's HSE06 band edges through the electrostatic potential in that middle, with spin–orbit coupling in the valence edge. It and the interface energy are means of the cell's two interfaces. The interface energy is against the bulk semiconductor and the strained contact, whose strain energy is the learned potential's, at the chemical potentials given, which are in the middle of any range that is left free, and against the pure element for any added atoms. That with no reservoir has each cell at the potentials that favour it least, of those that the two crystals allow. A relaxation has settled once its forces are under 0.12 eV/Å and the next step promises under 0.03 eV, or once they are under 0.35 eV/Å and two steps have gained under 0.03 eV.", "check_against_measurements": {"summary": "This method failed its comparison with measurements on such contacts. Against published hole barriers of 38 contacts on bare or terminated diamond, it was 0.62 eV off (root mean square), and 0.31 eV too high on average. The difference between two contacts or terminations was 0.66 eV off, which ties with the 0.67 eV of predicting none. Compounds and interface energies are unchecked. That comparison came before terminated faces were made to keep their order, and a rerun of most of those cases was no better. The calculated gap is 5.30 eV, against a measured 5.47 (as quoted by Baumann and Nemanich, Journal of Applied Physics 83, 2072, 1998). So these values are this method's, and aren't known to be a real contact's.", "properties": {}}, "notes": ["every interface is clean and at 0 K; the search lets the outer 3 to 4 Å of each crystal mix, which for a reactive metal can take up most or all of the contact, as that may be only 11 Å thick", "the search is short and can miss the lowest arrangement, and the barriers have no image lowering or band bending", "the k-mesh is shifted to leave out the zone's centre, so states at a band's very edge aren't sampled; a negative barrier means that the Fermi level lies in the band, and its size is rough", "VASP supplied the band edges' small steps from the k-mesh to the true extrema, and the spin–orbit shift"], "electron_barrier_eV": 4.08, "hole_barrier_eV": 1.22, "hse06_band_gap_eV": 5.3, "interface_energy_J_per_m2": 4.42, "interface_energy_with_no_reservoir_J_per_m2": 4.74, "values_are": "means over the cells", "cells_without_a_result": 0, "barrier_standard_error_eV": 0.1, "barrier_standard_error_is": "from the 0.14 eV by which such a contact's cells usually scatter", "chemical_potentials_against_the_elements_eV": {"C": 0.0, "Rh": -0.52, "Sb": -0.52}, "cells": [{"contact_face": "(111)", "contact_strains_percent": [6.3, -1.4], "area_angstrom2": 53.8, "formula": "C156Rh16Sb20", "electron_barrier_eV": 4.06, "hole_barrier_eV": 1.24, "interface_energy_J_per_m2": 4.39, "k_mesh": [4, 4, 1], "largest_force_eV_per_angstrom": 0.219, "relaxation_settled": true, "thickest_mixed_layer_angstrom": 0.0, "contact_atoms": 36, "contact_atoms_over_3.6_angstrom_from_the_semiconductors": 24, "structure_from_the_learned_potential": {"lattice_angstrom": [[2.518, 7.121, 0.0], [-7.553, 0.0, 0.0], [-2.419, 0.841, 30.151]], "species": ["Sb", "Sb", "Rh", "Rh", "Rh", "Rh", "Sb", "Sb", "Sb", "Sb", "C", "C", "C", "C", "C", "C", "C", "C", "C", "C", "C", "C", "C", "C", "C", "C", "C", "C", "C", "C", "C", "C", "C", "C", "C", "C", "C", "C", "C", "C", "C", "C", "C", "C", "C", "C", "C", "C", "C", "C", "C", "C", "C", "C", "C", "C", "C", "C", "C", "C", "C", "C", "C", "C", "C", "C", "C", "C", "C", "C", "C", "C", "C", "C", "C", "C", "C", "C", "C", "C", "C", "C", "C", "C", "C", "C", "C", "C", "C", "C", "C", "C", "C", "C", "C", "C", "C", "C", "C", "C", "C", "C", "C", "C", "C", "C", "C", "C", "C", "C", "C", "C", "C", "C", "C", "C", "C", "C", "C", "C", "C", "C", "C", "C", "C", "C", "C", "C", "C", "C", "C", "C", "C", "C", "C", "C", "C", "C", "C", "C", "C", "C", "C", "C", "C", "C", "C", "C", "C", "C", "C", "C", "C", "C", "C", "C", "C", "C", "C", "C", "C", "C", "C", "C", "C", "C", "Sb", "Sb", "Sb", "Sb", "Rh", "Rh", "Rh", "Rh", "Sb", "Sb", "Rh", "Sb", "Sb", "Rh", "Rh", "Sb", "Rh", "Sb", "Sb", "Rh", "Sb", "Rh", "Rh", "Sb", "Rh", "Sb"], "cartesian_positions_angstrom": [[0.759, 6.824, -12.8], [-5.529, 0.19, -12.473], [-3.276, 1.846, -12.564], [-3.53, 4.779, -11.553], [0.674, 4.485, -11.502], [-1.897, 0.44, -10.228], [0.258, 2.189, -10.01], [-1.555, 5.811, -9.952], [-3.566, 2.463, -9.851], [-5.199, 5.609, -9.725], [-1.278, 4.423, -8.222], [-5.006, 0.045, -8.212], [0.006, 3.585, -8.218], [-6.309, 0.838, -8.21], [-2.57, 3.613, -8.183], [1.307, 4.387, -8.162], [-2.513, 0.093, -8.114], [-1.261, 0.804, -8.109], [-3.775, 0.897, -8.099], [-5.03, 7.119, -8.082], [-5.001, 3.568, -8.078], [-3.816, 4.44, -8.068], [0.003, 6.191, -6.955], [-1.252, 1.822, -6.959], [-6.296, 1.771, -6.953], [0.01, 2.678, -6.953], [-1.261, 5.336, -6.954], [-2.514, 6.233, -6.94], [-2.529, 2.672, -6.934], [1.27, 5.328, -6.921], [-5.037, 2.637, -6.91], [-3.779, 5.368, -6.901], [-3.783, 1.79, -6.894], [-5.031, 6.218, -6.878], [-1.268, 4.452, -5.674], [-2.517, -0.0, -5.668], [-6.3, 0.886, -5.668], [-1.261, 0.896, -5.669], [-0.003, 3.569, -5.675], [-2.516, 3.56, -5.667], [-5.032, 0.007, -5.67], [1.26, 4.441, -5.661], [-5.031, 3.562, -5.652], [-3.772, 0.888, -5.649], [-3.766, 4.454, -5.647], [-0.006, 0.004, -5.648], [0.004, 6.226, -4.408], [-6.295, 1.784, -4.407], [0.001, 2.675, -4.414], [-1.258, 5.343, -4.409], [-1.258, 1.787, -4.407], [-5.034, 2.669, -4.401], [-2.518, 2.671, -4.406], [-2.518, 6.229, -4.41], [1.258, 5.335, -4.405], [-3.779, 5.344, -4.397], [-5.042, 6.231, -4.394], [-3.775, 1.779, -4.395], [-2.518, 0.0, -3.147], [-1.259, 4.451, -3.147], [-2.518, 3.561, -3.147], [-3.777, 0.89, -3.147], [-7.553, 0.0, -3.147], [1.259, 4.451, -3.147], [0.0, 3.561, -3.147], [-1.259, 0.89, -3.147], [-5.036, 0.0, -3.147], [-3.777, 4.451, -3.147], [-5.036, 3.561, -3.147], [-6.294, 0.89, -3.147], [-1.259, 1.78, -1.888], [0.0, 6.231, -1.888], [-1.259, 5.341, -1.888], [-2.518, 2.67, -1.888], [-6.294, 1.78, -1.888], [-5.036, 6.231, -1.888], [1.259, 5.341, -1.888], [0.0, 2.67, -1.888], [-3.777, 1.78, -1.888], [-2.518, 6.231, -1.888], [-3.777, 5.341, -1.888], [-5.036, 2.67, -1.888], [0.0, 3.561, -0.629], [-1.259, 0.89, -0.629], [-2.518, 0.0, -0.629], [-1.259, 4.451, -0.629], [-5.036, 3.561, -0.629], [-6.294, 0.89, -0.629], [0.0, 0.0, -0.629], [1.259, 4.451, -0.629], [-2.518, 3.561, -0.629], [-3.777, 0.89, -0.629], [-5.036, 0.0, -0.629], [-3.777, 4.451, -0.629], [1.259, 5.341, 0.629], [0.0, 2.67, 0.629], [-1.259, 1.78, 0.629], [0.0, 6.231, 0.629], [-3.777, 5.341, 0.629], [-5.036, 2.67, 0.629], [-6.294, 1.78, 0.629], [-5.036, 6.231, 0.629], [-1.259, 5.341, 0.629], [-2.518, 2.67, 0.629], [-3.777, 1.78, 0.629], [-2.518, 6.231, 0.629], [-7.553, 0.0, 1.888], [1.259, 4.451, 1.888], [0.0, 3.561, 1.888], [-1.259, 0.89, 1.888], [-5.036, 0.0, 1.888], [-3.777, 4.451, 1.888], [-5.036, 3.561, 1.888], [-6.294, 0.89, 1.888], [-2.518, 0.0, 1.888], [-1.259, 4.451, 1.888], [-2.518, 3.561, 1.888], [-3.777, 0.89, 1.888], [-6.294, 1.78, 3.147], [-5.036, 6.231, 3.147], [1.259, 5.341, 3.147], [0.0, 2.67, 3.147], [-3.777, 1.78, 3.147], [-2.518, 6.231, 3.147], [-3.777, 5.341, 3.147], [-5.036, 2.67, 3.147], [-1.259, 1.78, 3.147], [0.0, 6.231, 3.147], [-1.259, 5.341, 3.147], [-2.518, 2.67, 3.147], [-3.769, 0.887, 4.392], [-3.771, 4.451, 4.395], [0.002, 0.003, 4.397], [-2.512, 3.566, 4.398], [-5.037, 3.559, 4.393], [1.258, 4.445, 4.401], [-1.257, 4.45, 4.413], [-5.028, -0.002, 4.414], [0.002, 3.561, 4.416], [-1.254, 0.894, 4.411], [-6.292, 0.89, 4.414], [-2.512, -0.005, 4.416], [-3.773, 1.789, 5.629], [-5.032, 6.22, 5.642], [-5.029, 2.643, 5.648], [-3.776, 5.372, 5.659], [-2.52, 2.686, 5.663], [1.27, 5.326, 5.674], [-6.292, 1.773, 5.694], [-1.252, 5.327, 5.7], [0.012, 2.675, 5.693], [-2.507, 6.226, 5.696], [-1.253, 1.819, 5.705], [0.004, 6.191, 5.706], [-4.994, 3.57, 6.817], [-3.805, 4.442, 6.829], [-3.781, 0.885, 6.835], [-5.037, 7.108, 6.852], [-2.514, 0.081, 6.859], [-1.263, 0.792, 6.862], [-2.562, 3.622, 6.909], [1.314, 4.394, 6.929], [-1.262, 4.42, 6.964], [-5.018, 0.039, 6.956], [0.021, 3.589, 6.963], [-6.321, 0.833, 6.959], [-3.62, 2.401, 8.47], [-5.238, 5.54, 8.595], [0.287, 2.208, 8.704], [-1.507, 5.814, 8.761], [-1.874, 0.457, 8.979], [-1.92, 3.5, 10.247], [-5.282, 3.205, 10.308], [2.029, 6.146, 11.308], [-5.798, 0.677, 11.219], [0.206, 3.946, 11.712], [-1.232, 6.174, 11.707], [-2.014, 1.165, 11.553], [-3.559, 4.437, 11.98], [-4.201, 1.827, 12.967], [0.186, 1.562, 13.182], [2.066, 6.073, 13.993], [-0.216, 4.456, 14.286], [-1.698, 6.6, 14.278], [-1.977, 2.226, 14.621], [-3.457, 4.372, 14.614], [-5.737, 2.753, 14.908], [-6.375, 0.138, 15.722], [-1.99, -0.127, 15.934], [-0.113, 4.39, 16.921], [-2.445, 2.65, 17.184], [-3.88, 4.883, 17.193]]}, "structure_relaxed_in_r2scan": {"lattice_angstrom": [[2.518, 7.121, 0.0], [-7.553, 0.0, 0.0], [-2.367, 0.665, 30.071]], "species": ["Sb", "Sb", "Rh", "Rh", "Rh", "Rh", "Sb", "Sb", "Sb", "Sb", "C", "C", "C", "C", "C", "C", "C", "C", "C", "C", "C", "C", "C", "C", "C", "C", "C", "C", "C", "C", "C", "C", "C", "C", "C", "C", "C", "C", "C", "C", "C", "C", "C", "C", "C", "C", "C", "C", "C", "C", "C", "C", "C", "C", "C", "C", "C", "C", "C", "C", "C", "C", "C", "C", "C", "C", "C", "C", "C", "C", "C", "C", "C", "C", "C", "C", "C", "C", "C", "C", "C", "C", "C", "C", "C", "C", "C", "C", "C", "C", "C", "C", "C", "C", "C", "C", "C", "C", "C", "C", "C", "C", "C", "C", "C", "C", "C", "C", "C", "C", "C", "C", "C", "C", "C", "C", "C", "C", "C", "C", "C", "C", "C", "C", "C", "C", "C", "C", "C", "C", "C", "C", "C", "C", "C", "C", "C", "C", "C", "C", "C", "C", "C", "C", "C", "C", "C", "C", "C", "C", "C", "C", "C", "C", "C", "C", "C", "C", "C", "C", "C", "C", "C", "C", "C", "C", "Sb", "Sb", "Sb", "Sb", "Rh", "Rh", "Rh", "Rh", "Sb", "Sb", "Rh", "Sb", "Sb", "Rh", "Rh", "Sb", "Rh", "Sb", "Sb", "Rh", "Sb", "Rh", "Rh", "Sb", "Rh", "Sb"], "cartesian_positions_angstrom": [[0.731, 6.946, -12.804], [-5.487, 0.344, -12.498], [-3.29, 1.998, -12.509], [-3.49, 5.021, -11.632], [0.649, 4.656, -11.496], [-1.892, 0.436, -10.209], [0.28, 2.202, -9.972], [-1.575, 5.824, -9.919], [-3.591, 2.433, -9.777], [-5.167, 5.605, -9.704], [-1.287, 4.418, -8.231], [-4.998, 0.055, -8.208], [0.01, 3.597, -8.224], [-6.318, 0.833, -8.211], [-2.577, 3.611, -8.178], [1.312, 4.403, -8.17], [-2.511, 0.095, -8.128], [-1.26, 0.809, -8.127], [-3.771, 0.927, -8.114], [-5.029, 7.099, -8.103], [-5.004, 3.566, -8.079], [-3.818, 4.453, -8.073], [0.0, 6.195, -6.972], [-1.256, 1.817, -6.969], [-6.3, 1.773, -6.957], [0.002, 2.683, -6.963], [-1.263, 5.33, -6.957], [-2.513, 6.236, -6.948], [-2.527, 2.682, -6.93], [1.267, 5.331, -6.922], [-5.037, 2.639, -6.913], [-3.777, 5.369, -6.894], [-3.779, 1.791, -6.885], [-5.032, 6.223, -6.875], [-1.26, 4.455, -5.672], [-2.515, -0.003, -5.68], [-6.296, 0.888, -5.675], [-1.263, 0.892, -5.679], [-0.0, 3.564, -5.677], [-2.514, 3.565, -5.663], [-5.03, 0.004, -5.676], [1.259, 4.446, -5.661], [-5.035, 3.56, -5.654], [-3.77, 0.887, -5.654], [-3.771, 4.453, -5.646], [-0.004, 0.007, -5.65], [0.006, 6.229, -4.414], [-6.296, 1.779, -4.412], [0.0, 2.671, -4.414], [-1.257, 5.348, -4.409], [-1.258, 1.782, -4.414], [-5.036, 2.668, -4.403], [-2.515, 2.669, -4.406], [-2.518, 6.235, -4.412], [1.26, 5.34, -4.403], [-3.775, 5.344, -4.397], [-5.036, 6.235, -4.398], [-3.774, 1.777, -4.401], [-2.518, 0.0, -3.147], [-1.259, 4.451, -3.147], [-2.518, 3.561, -3.147], [-3.777, 0.89, -3.147], [-7.553, 0.0, -3.147], [1.259, 4.451, -3.147], [0.0, 3.561, -3.147], [-1.259, 0.89, -3.147], [-5.036, 0.0, -3.147], [-3.777, 4.451, -3.147], [-5.036, 3.561, -3.147], [-6.294, 0.89, -3.147], [-1.259, 1.78, -1.888], [0.0, 6.231, -1.888], [-1.259, 5.341, -1.888], [-2.518, 2.67, -1.888], [-6.294, 1.78, -1.888], [-5.036, 6.231, -1.888], [1.259, 5.341, -1.888], [0.0, 2.67, -1.888], [-3.777, 1.78, -1.888], [-2.518, 6.231, -1.888], [-3.777, 5.341, -1.888], [-5.036, 2.67, -1.888], [0.0, 3.561, -0.629], [-1.259, 0.89, -0.629], [-2.518, 0.0, -0.629], [-1.259, 4.451, -0.629], [-5.036, 3.561, -0.629], [-6.294, 0.89, -0.629], [0.0, 0.0, -0.629], [1.259, 4.451, -0.629], [-2.518, 3.561, -0.629], [-3.777, 0.89, -0.629], [-5.036, 0.0, -0.629], [-3.777, 4.451, -0.629], [1.259, 5.341, 0.629], [0.0, 2.67, 0.629], [-1.259, 1.78, 0.629], [0.0, 6.231, 0.629], [-3.777, 5.341, 0.629], [-5.036, 2.67, 0.629], [-6.294, 1.78, 0.629], [-5.036, 6.231, 0.629], [-1.259, 5.341, 0.629], [-2.518, 2.67, 0.629], [-3.777, 1.78, 0.629], [-2.518, 6.231, 0.629], [-7.553, 0.0, 1.888], [1.259, 4.451, 1.888], [0.0, 3.561, 1.888], [-1.259, 0.89, 1.888], [-5.036, 0.0, 1.888], [-3.777, 4.451, 1.888], [-5.036, 3.561, 1.888], [-6.294, 0.89, 1.888], [-2.518, 0.0, 1.888], [-1.259, 4.451, 1.888], [-2.518, 3.561, 1.888], [-3.777, 0.89, 1.888], [-6.294, 1.78, 3.147], [-5.036, 6.231, 3.147], [1.259, 5.341, 3.147], [0.0, 2.67, 3.147], [-3.777, 1.78, 3.147], [-2.518, 6.231, 3.147], [-3.777, 5.341, 3.147], [-5.036, 2.67, 3.147], [-1.259, 1.78, 3.147], [0.0, 6.231, 3.147], [-1.259, 5.341, 3.147], [-2.518, 2.67, 3.147], [-3.77, 0.882, 4.389], [-3.773, 4.453, 4.398], [-0.005, 0.001, 4.395], [-2.516, 3.564, 4.403], [-5.036, 3.556, 4.396], [1.258, 4.444, 4.405], [-1.26, 4.45, 4.417], [-5.033, 0.003, 4.413], [0.0, 3.56, 4.416], [-1.258, 0.893, 4.419], [-6.301, 0.887, 4.411], [-2.512, -0.005, 4.42], [-3.779, 1.785, 5.616], [-5.033, 6.223, 5.628], [-5.036, 2.636, 5.641], [-3.777, 5.371, 5.659], [-2.527, 2.682, 5.666], [1.274, 5.322, 5.675], [-6.302, 1.771, 5.686], [-1.26, 5.328, 5.706], [0.004, 2.68, 5.699], [-2.512, 6.237, 5.696], [-1.261, 1.817, 5.712], [0.003, 6.188, 5.71], [-4.996, 3.556, 6.816], [-3.81, 4.443, 6.824], [-3.784, 0.913, 6.847], [-5.036, 7.085, 6.858], [-2.517, 0.081, 6.866], [-1.264, 0.793, 6.867], [-2.571, 3.609, 6.915], [1.315, 4.398, 6.925], [-1.267, 4.415, 6.967], [-5.012, 0.055, 6.952], [0.026, 3.59, 6.974], [-6.329, 0.84, 6.953], [-3.642, 2.406, 8.45], [-5.222, 5.575, 8.523], [0.317, 2.187, 8.661], [-1.541, 5.81, 8.712], [-1.88, 0.459, 8.95], [-1.916, 3.382, 10.239], [-5.325, 3.013, 10.369], [2.023, 6.031, 11.253], [-5.846, 0.568, 11.244], [0.186, 3.846, 11.702], [-1.225, 6.06, 11.583], [-1.992, 1.088, 11.544], [-3.569, 4.344, 11.914], [-4.203, 1.74, 12.926], [0.209, 1.59, 13.218], [2.052, 5.97, 13.926], [-0.202, 4.427, 14.265], [-1.672, 6.533, 14.199], [-1.957, 2.171, 14.614], [-3.428, 4.277, 14.548], [-5.681, 2.736, 14.886], [-6.355, -0.005, 15.596], [-1.944, -0.154, 15.885], [-0.062, 4.356, 16.899], [-2.403, 2.64, 17.238], [-3.815, 4.852, 17.108]]}}, {"contact_face": "(111)", "contact_strains_percent": [6.3, -1.4], "area_angstrom2": 53.8, "formula": "C156Rh16Sb20", "electron_barrier_eV": 4.09, "hole_barrier_eV": 1.2, "interface_energy_J_per_m2": 4.46, "k_mesh": [4, 4, 1], "largest_force_eV_per_angstrom": 0.202, "relaxation_settled": true, "thickest_mixed_layer_angstrom": 0.0, "contact_atoms": 36, "contact_atoms_over_3.6_angstrom_from_the_semiconductors": 24, "structure_from_the_learned_potential": {"lattice_angstrom": [[-2.518, 7.121, 0.0], [-7.553, 0.0, 0.0], [-2.05, -0.792, 30.204]], "species": ["Sb", "Sb", "Rh", "Rh", "Rh", "Rh", "Sb", "Sb", "Sb", "Sb", "C", "C", "C", "C", "C", "C", "C", "C", "C", "C", "C", "C", "C", "C", "C", "C", "C", "C", "C", "C", "C", "C", "C", "C", "C", "C", "C", "C", "C", "C", "C", "C", "C", "C", "C", "C", "C", "C", "C", "C", "C", "C", "C", "C", "C", "C", "C", "C", "C", "C", "C", "C", "C", "C", "C", "C", "C", "C", "C", "C", "C", "C", "C", "C", "C", "C", "C", "C", "C", "C", "C", "C", "C", "C", "C", "C", "C", "C", "C", "C", "C", "C", "C", "C", "C", "C", "C", "C", "C", "C", "C", "C", "C", "C", "C", "C", "C", "C", "C", "C", "C", "C", "C", "C", "C", "C", "C", "C", "C", "C", "C", "C", "C", "C", "C", "C", "C", "C", "C", "C", "C", "C", "C", "C", "C", "C", "C", "C", "C", "C", "C", "C", "C", "C", "C", "C", "C", "C", "C", "C", "C", "C", "C", "C", "C", "C", "C", "C", "C", "C", "C", "C", "C", "C", "C", "C", "Sb", "Sb", "Sb", "Sb", "Rh", "Rh", "Rh", "Rh", "Sb", "Sb", "Rh", "Sb", "Sb", "Rh", "Rh", "Sb", "Rh", "Sb", "Sb", "Rh", "Sb", "Rh", "Rh", "Sb", "Rh", "Sb"], "cartesian_positions_angstrom": [[-4.07, -0.034, -12.771], [-4.779, 3.709, -12.529], [-2.477, 2.068, -12.655], [-8.914, 6.307, -11.623], [-7.342, 3.401, -11.552], [-3.136, 0.392, -10.237], [-3.428, 5.982, -10.013], [-5.489, 2.081, -9.929], [-1.501, 2.399, -9.823], [-7.351, 5.533, -9.754], [-3.761, 4.421, -8.26], [-5.058, 3.583, -8.245], [-2.461, 3.627, -8.209], [-0.039, 0.052, -8.208], [-6.281, 0.836, -8.196], [-6.344, 4.377, -8.15], [-2.53, 0.092, -8.12], [-3.783, 0.798, -8.12], [-1.266, 0.918, -8.096], [-8.758, 4.443, -8.098], [-7.555, 7.099, -8.093], [-7.579, 3.556, -8.052], [-3.774, 5.335, -6.975], [-3.779, 1.82, -6.97], [-5.03, 6.198, -6.967], [-5.033, 2.678, -6.956], [-2.528, 6.237, -6.954], [-2.514, 2.688, -6.942], [-6.287, 1.774, -6.939], [-6.294, 5.332, -6.922], [-8.815, 5.367, -6.91], [-7.554, 2.637, -6.895], [-1.263, 1.797, -6.885], [-7.555, 6.215, -6.884], [-3.771, 4.445, -5.69], [-3.776, 0.893, -5.676], [-5.033, 3.562, -5.678], [0.004, -0.003, -5.67], [-2.516, -0.002, -5.675], [-6.285, 0.888, -5.67], [-2.511, 3.568, -5.67], [-6.291, 4.445, -5.661], [-8.809, 4.457, -5.654], [-1.258, 0.884, -5.654], [-5.03, -0.003, -5.65], [-7.549, 3.556, -5.644], [-3.779, 5.337, -4.419], [-3.769, 1.779, -4.411], [-5.034, 6.23, -4.411], [-5.028, 2.668, -4.414], [-2.521, 6.226, -4.408], [-2.516, 2.671, -4.407], [-7.552, 2.666, -4.397], [-6.29, 1.779, -4.409], [-6.287, 5.338, -4.404], [-8.81, 5.343, -4.402], [-1.26, 1.774, -4.402], [-7.545, 6.23, -4.397], [-7.553, 3.561, -3.147], [-1.259, 0.89, -3.147], [-5.036, 0.0, -3.147], [-8.812, 4.451, -3.147], [-5.036, 3.561, -3.147], [-6.294, 0.89, -3.147], [-2.518, 0.0, -3.147], [-6.294, 4.451, -3.147], [-2.518, 3.561, -3.147], [-3.777, 0.89, -3.147], [0.0, 0.0, -3.147], [-3.777, 4.451, -3.147], [-6.294, 5.341, -1.888], [-7.553, 2.67, -1.888], [-3.777, 1.78, -1.888], [-7.553, 6.231, -1.888], [-3.777, 5.341, -1.888], [-5.036, 2.67, -1.888], [-1.259, 1.78, -1.888], [-5.036, 6.231, -1.888], [-8.812, 5.341, -1.888], [-2.518, 2.67, -1.888], [-6.294, 1.78, -1.888], [-2.518, 6.231, -1.888], [-2.518, 0.0, -0.629], [-6.294, 4.451, -0.629], [-2.518, 3.561, -0.629], [-3.777, 0.89, -0.629], [-7.553, 0.0, -0.629], [-3.777, 4.451, -0.629], [-7.553, 3.561, -0.629], [-1.259, 0.89, -0.629], [-5.036, 0.0, -0.629], [-8.812, 4.451, -0.629], [-5.036, 3.561, -0.629], [-6.294, 0.89, -0.629], [-1.259, 1.78, 0.629], [-5.036, 6.231, 0.629], [-8.812, 5.341, 0.629], [-2.518, 2.67, 0.629], [-6.294, 1.78, 0.629], [-2.518, 6.231, 0.629], [-6.294, 5.341, 0.629], [-7.553, 2.67, 0.629], [-3.777, 1.78, 0.629], [-7.553, 6.231, 0.629], [-3.777, 5.341, 0.629], [-5.036, 2.67, 0.629], [-7.553, 3.561, 1.888], [-1.259, 0.89, 1.888], [-5.036, 0.0, 1.888], [-8.812, 4.451, 1.888], [-5.036, 3.561, 1.888], [-6.294, 0.89, 1.888], [-2.518, 0.0, 1.888], [-6.294, 4.451, 1.888], [-2.518, 3.561, 1.888], [-3.777, 0.89, 1.888], [0.0, 0.0, 1.888], [-3.777, 4.451, 1.888], [-6.294, 5.341, 3.147], [-7.553, 2.67, 3.147], [-3.777, 1.78, 3.147], [-7.553, 6.231, 3.147], [-3.777, 5.341, 3.147], [-5.036, 2.67, 3.147], [-1.259, 1.78, 3.147], [-5.036, 6.231, 3.147], [-8.812, 5.341, 3.147], [-2.518, 2.67, 3.147], [-6.294, 1.78, 3.147], [-2.518, 6.231, 3.147], [-3.782, 0.891, 4.391], [-2.518, -0.005, 4.397], [-2.506, 3.557, 4.398], [-6.302, 4.442, 4.389], [-5.041, 0.004, 4.401], [-5.035, 3.568, 4.407], [-7.563, 3.56, 4.413], [-3.763, 4.446, 4.41], [-7.552, 0.003, 4.423], [-1.258, 0.878, 4.408], [-8.817, 4.46, 4.416], [-6.295, 0.89, 4.417], [-2.519, 2.648, 5.632], [-6.291, 5.349, 5.619], [-3.779, 1.809, 5.64], [-5.038, 6.206, 5.654], [-7.546, 6.24, 5.663], [-5.042, 2.673, 5.672], [-1.264, 1.76, 5.68], [-3.773, 5.332, 5.692], [-7.551, 2.627, 5.704], [-6.297, 1.769, 5.7], [-8.822, 5.388, 5.707], [-2.532, 6.243, 5.712], [-3.756, 0.892, 6.799], [-6.298, 4.468, 6.828], [-2.575, 0.006, 6.841], [-2.521, 3.533, 6.839], [-7.557, 3.654, 6.85], [-8.809, 4.36, 6.855], [-4.995, 0.072, 6.892], [-5.055, 3.61, 6.93], [-1.32, 0.823, 6.947], [-3.748, 4.401, 6.948], [-6.281, 0.865, 6.987], [-0.022, 0.028, 7.001], [-6.498, 6.033, 8.488], [-2.289, 2.047, 8.562], [-5.841, 2.364, 8.668], [-2.863, 5.587, 8.758], [-8.198, 4.052, 8.977], [-3.998, 1.033, 10.293], [-4.939, 5.248, 10.361], [-1.31, 2.363, 11.385], [-6.564, 0.721, 11.259], [-3.938, 3.269, 11.7], [-2.258, 5.358, 11.724], [-7.266, 4.462, 11.504], [-4.763, 7.094, 12.043], [-7.387, 6.737, 12.96], [-6.187, 2.526, 13.19], [-1.305, 2.274, 14.035], [-3.591, 3.85, 14.284], [-9.623, 5.969, 14.299], [-6.286, 4.787, 14.635], [-4.768, 6.91, 14.656], [-4.533, 1.366, 14.904], [-7.209, 1.111, 15.747], [-8.525, 4.023, 15.979], [-3.598, 3.669, 16.899], [-6.088, 5.396, 17.203], [-1.9, 0.373, 17.241]]}, "structure_relaxed_in_r2scan": {"lattice_angstrom": [[-2.518, 7.121, 0.0], [-7.553, 0.0, 0.0], [-2.079, -0.794, 30.152]], "species": ["Sb", "Sb", "Rh", "Rh", "Rh", "Rh", "Sb", "Sb", "Sb", "Sb", "C", "C", "C", "C", "C", "C", "C", "C", "C", "C", "C", "C", "C", "C", "C", "C", "C", "C", "C", "C", "C", "C", "C", "C", "C", "C", "C", "C", "C", "C", "C", "C", "C", "C", "C", "C", "C", "C", "C", "C", "C", "C", "C", "C", "C", "C", "C", "C", "C", "C", "C", "C", "C", "C", "C", "C", "C", "C", "C", "C", "C", "C", "C", "C", "C", "C", "C", "C", "C", "C", "C", "C", "C", "C", "C", "C", "C", "C", "C", "C", "C", "C", "C", "C", "C", "C", "C", "C", "C", "C", "C", "C", "C", "C", "C", "C", "C", "C", "C", "C", "C", "C", "C", "C", "C", "C", "C", "C", "C", "C", "C", "C", "C", "C", "C", "C", "C", "C", "C", "C", "C", "C", "C", "C", "C", "C", "C", "C", "C", "C", "C", "C", "C", "C", "C", "C", "C", "C", "C", "C", "C", "C", "C", "C", "C", "C", "C", "C", "C", "C", "C", "C", "C", "C", "C", "C", "Sb", "Sb", "Sb", "Sb", "Rh", "Rh", "Rh", "Rh", "Sb", "Sb", "Rh", "Sb", "Sb", "Rh", "Rh", "Sb", "Rh", "Sb", "Sb", "Rh", "Sb", "Rh", "Rh", "Sb", "Rh", "Sb"], "cartesian_positions_angstrom": [[-4.06, -0.024, -12.766], [-4.701, 3.684, -12.511], [-2.443, 2.062, -12.657], [-8.88, 6.332, -11.605], [-7.284, 3.322, -11.581], [-3.196, 0.447, -10.212], [-3.438, 5.979, -9.972], [-5.479, 2.08, -9.912], [-1.46, 2.377, -9.78], [-7.399, 5.521, -9.696], [-3.756, 4.419, -8.273], [-5.057, 3.587, -8.259], [-2.456, 3.621, -8.206], [-0.036, 0.052, -8.197], [-6.276, 0.828, -8.192], [-6.341, 4.38, -8.154], [-2.524, 0.09, -8.129], [-3.779, 0.795, -8.125], [-1.256, 0.928, -8.094], [-8.76, 4.446, -8.09], [-7.56, 7.092, -8.086], [-7.583, 3.543, -8.055], [-3.769, 5.327, -6.981], [-3.778, 1.822, -6.982], [-5.03, 6.192, -6.977], [-5.04, 2.682, -6.968], [-2.524, 6.235, -6.948], [-2.507, 2.688, -6.94], [-6.29, 1.767, -6.941], [-6.299, 5.324, -6.925], [-8.81, 5.364, -6.903], [-7.554, 2.635, -6.889], [-1.26, 1.791, -6.875], [-7.555, 6.213, -6.873], [-3.778, 4.453, -5.687], [-3.773, 0.896, -5.682], [-5.029, 3.558, -5.682], [-0.008, 0.0, -5.67], [-2.522, -0.007, -5.68], [-6.289, 0.883, -5.667], [-2.522, 3.57, -5.671], [-6.288, 4.439, -5.661], [-8.815, 4.452, -5.65], [-1.269, 0.884, -5.648], [-5.028, 0.004, -5.65], [-7.551, 3.556, -5.645], [-3.778, 5.341, -4.417], [-3.774, 1.784, -4.413], [-5.038, 6.226, -4.412], [-5.035, 2.668, -4.414], [-2.519, 6.229, -4.409], [-2.52, 2.672, -4.409], [-7.555, 2.668, -4.396], [-6.295, 1.779, -4.408], [-6.292, 5.337, -4.406], [-8.81, 5.345, -4.399], [-1.264, 1.777, -4.399], [-7.547, 6.234, -4.4], [-7.553, 3.561, -3.147], [-1.259, 0.89, -3.147], [-5.036, 0.0, -3.147], [-8.812, 4.451, -3.147], [-5.036, 3.561, -3.147], [-6.294, 0.89, -3.147], [-2.518, 0.0, -3.147], [-6.294, 4.451, -3.147], [-2.518, 3.561, -3.147], [-3.777, 0.89, -3.147], [0.0, 0.0, -3.147], [-3.777, 4.451, -3.147], [-6.294, 5.341, -1.888], [-7.553, 2.67, -1.888], [-3.777, 1.78, -1.888], [-7.553, 6.231, -1.888], [-3.777, 5.341, -1.888], [-5.036, 2.67, -1.888], [-1.259, 1.78, -1.888], [-5.036, 6.231, -1.888], [-8.812, 5.341, -1.888], [-2.518, 2.67, -1.888], [-6.294, 1.78, -1.888], [-2.518, 6.231, -1.888], [-2.518, 0.0, -0.629], [-6.294, 4.451, -0.629], [-2.518, 3.561, -0.629], [-3.777, 0.89, -0.629], [-7.553, 0.0, -0.629], [-3.777, 4.451, -0.629], [-7.553, 3.561, -0.629], [-1.259, 0.89, -0.629], [-5.036, 0.0, -0.629], [-8.812, 4.451, -0.629], [-5.036, 3.561, -0.629], [-6.294, 0.89, -0.629], [-1.259, 1.78, 0.629], [-5.036, 6.231, 0.629], [-8.812, 5.341, 0.629], [-2.518, 2.67, 0.629], [-6.294, 1.78, 0.629], [-2.518, 6.231, 0.629], [-6.294, 5.341, 0.629], [-7.553, 2.67, 0.629], [-3.777, 1.78, 0.629], [-7.553, 6.231, 0.629], [-3.777, 5.341, 0.629], [-5.036, 2.67, 0.629], [-7.553, 3.561, 1.888], [-1.259, 0.89, 1.888], [-5.036, 0.0, 1.888], [-8.812, 4.451, 1.888], [-5.036, 3.561, 1.888], [-6.294, 0.89, 1.888], [-2.518, 0.0, 1.888], [-6.294, 4.451, 1.888], [-2.518, 3.561, 1.888], [-3.777, 0.89, 1.888], [0.0, 0.0, 1.888], [-3.777, 4.451, 1.888], [-6.294, 5.341, 3.147], [-7.553, 2.67, 3.147], [-3.777, 1.78, 3.147], [-7.553, 6.231, 3.147], [-3.777, 5.341, 3.147], [-5.036, 2.67, 3.147], [-1.259, 1.78, 3.147], [-5.036, 6.231, 3.147], [-8.812, 5.341, 3.147], [-2.518, 2.67, 3.147], [-6.294, 1.78, 3.147], [-2.518, 6.231, 3.147], [-3.781, 0.888, 4.389], [-2.51, -0.001, 4.396], [-2.505, 3.561, 4.393], [-6.299, 4.448, 4.393], [-5.042, 0.004, 4.402], [-5.041, 3.564, 4.409], [-7.552, 3.555, 4.42], [-3.767, 4.445, 4.408], [-7.549, -0.003, 4.424], [-1.25, 0.88, 4.409], [-8.807, 4.452, 4.419], [-6.296, 0.89, 4.42], [-2.518, 2.652, 5.618], [-6.291, 5.354, 5.62], [-3.777, 1.809, 5.632], [-5.034, 6.202, 5.643], [-7.548, 6.242, 5.667], [-5.04, 2.678, 5.68], [-1.266, 1.76, 5.679], [-3.768, 5.331, 5.688], [-7.549, 2.627, 5.719], [-6.289, 1.765, 5.708], [-8.816, 5.375, 5.715], [-2.524, 6.24, 5.717], [-3.747, 0.901, 6.797], [-6.288, 4.474, 6.831], [-2.572, -0.003, 6.83], [-2.521, 3.517, 6.836], [-7.552, 3.652, 6.866], [-8.808, 4.356, 6.869], [-4.99, 0.066, 6.896], [-5.054, 3.616, 6.932], [-1.325, 0.826, 6.945], [-3.742, 4.394, 6.938], [-6.275, 0.858, 6.998], [-0.026, 0.029, 7.008], [-6.452, 6.047, 8.44], [-2.315, 2.069, 8.523], [-5.852, 2.364, 8.651], [-2.858, 5.591, 8.712], [-8.136, 4.001, 8.954], [-4.048, 1.123, 10.321], [-4.967, 5.235, 10.346], [-1.333, 2.382, 11.397], [-6.63, 0.76, 11.252], [-3.979, 3.297, 11.726], [-2.28, 5.352, 11.688], [-7.27, 4.469, 11.507], [-4.807, 7.108, 12.007], [-7.448, 6.769, 12.916], [-6.137, 2.536, 13.213], [-1.351, 2.284, 14.014], [-3.567, 3.878, 14.282], [-9.632, 5.988, 14.27], [-6.295, 4.784, 14.622], [-4.806, 6.894, 14.611], [-4.504, 1.367, 14.879], [-7.272, 1.115, 15.679], [-8.479, 4.004, 15.977], [-3.569, 3.665, 16.887], [-6.09, 5.418, 17.204], [-1.877, 0.354, 17.167]]}}], "notes_on_the_results": {"notes": ["the search could add or remove atoms at the chemical potentials given, as if from a reservoir, and the interface energy includes what that gained; had the two crystals been their only source, with pure elements left over, the same cells would give 4.74 J/m², or less if those elements reacted in turn"]}, "run_times": ["structure search with the learned potential PET-MAD, 2 runs (192 atoms): 745 to 2,191 s each on 16 vCPUs (AMD EPYC, Intel Xeon).", "r²SCAN relaxation in our DFT code, 2 runs (192 atoms): 348 to 603 s each on 16 vCPUs (AMD EPYC, Intel Xeon).", "r²SCAN single point in our DFT code (192 atoms): 396 s on 16 vCPUs (AMD EPYC).", "r²SCAN single point in our DFT code (192 atoms): 119 s on 16 vCPUs (AMD EPYC)."]}